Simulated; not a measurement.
{"reaction": "GeH2(NCMe) → GeH2 + MeCN", "what": "Loss of NCMe from (acetonitrile)dihydridogermanium as a neutral molecule, in the gas", "ligands": {"NCMe": "acetonitrile"}, "about": "Each species is calculated as one uncharged molecule in vacuum, in its lowest form found, whatever its form in a real solid, liquid or vapour. Molecules are chosen to fill series, and some have never been made.", "series": ["Loss of NCMe from MH2(NCMe) as a neutral molecule, in the gas", "Loss of L from GeH2L as a neutral molecule, in the gas"], "method": {"program": "The DFT code, in Gaussian basis sets, with all electrons and scalar relativity (X2C).", "structures": "Shapes, conformers and spins were searched with the learned potential OrbMol-v2. The lowest few of each spin were then relaxed in PBE0-D3(BJ), which also gave the harmonic vibrations. That used x2c-TZVPPall on C and H, and the energies' basis on other atoms.", "energies": "Single points on those structures, each with a search for lower electronic states, in x2c-TZVPPall (quadruple zeta from K on) with added diffuse functions, and with no counterpoise correction. Open shells are unrestricted, and so is a singlet where that lowers it. Each species has the spin that is lowest in ωB97M-V, which is the main method. ωB97M(2) is a double hybrid.", "CCSD(T)": "On restricted Hartree–Fock orbitals, in x2c-TZVPPall, plus MP2's change on going to x2c-QZVPPall with added diffuse functions. Hf to Hg instead have cc-pwCVTZ-PP and cc-pwCVQZ-PP, with core potentials. The valence is correlated, with any shells just under it, and the rest is frozen. It isn't extrapolated to a complete basis.", "thermal_terms": "An ideal gas at 1 bar, of rigid rotors with PBE0-D3(BJ)'s unscaled harmonic vibrations. The entropy of modes under about 100 cm⁻¹ is damped by Grimme's formula. Only one conformer counts, so entropies and free energies of floppy molecules are rough. All the methods share these terms, and the spin–orbit shift.", "charges_and_bond_orders": "Intrinsic charges and spin populations come from the DFT code's own form of intrinsic atomic orbitals, and bond orders are Wiberg–Mayer indices in similar orbitals.", "spin_orbit_coupling": "Only degenerate radicals' first-order lowering is counted, from their PBE0 orbitals, or for a free atom from the DFT code's built-in PBE atom."}, "check_against_measurements": "This reaction counts as unchecked, as the check had too few cases like it. On 25 measured binding enthalpies of neutral ligands (mostly CO on transition metals, and amines and ethers on group 13), ωB97M-V is off by a mean of 13 kJ/mol (12%), and misses the marks that were set beforehand.", "check_of_the_search": "Of 139 random reactions that were searched again, with 2.5 times the effort and other random starts, 0 of 263 species and 2 of 32 saddles came out over 4 kJ/mol lower. The largest fall in a barrier was 41 kJ/mol (13%). The reaction enthalpies moved by a mean of 0.1 kJ/mol (0.04%). That leaves out 1 whose repeat hadn't ended.", "products_less_reactants": {"enthalpy_at_298_K_kJ_per_mol": {"ωB97M-V": 60.9, "PBE0-D3(BJ)": 75.2, "r²SCAN-D4": 82.4, "ωB97M(2)": 65.2, "CCSD(T)": 60.4}, "agreement": "The 5 values agree on its sign. They span 22 kJ/mol, or 36% of ωB97M-V's.", "its_parts_kJ_per_mol": {"ωB97M-V electronic energy": 69.6, "spin–orbit shift": 0.0, "PBE0-D3(BJ) zero-point energy": -10.3, "heating to 298 K": 1.7}, "PBE0-D3(BJ)_entropy_at_298_K_J_per_mol_K": 119, "ωB97M-V_Gibbs_energy_at_1_bar_kJ_per_mol": {"298 K": 25, "500 K": 0, "700 K": -26}, "D3(BJ)_dispersion's_part_of_PBE0's_value_kJ_per_mol": 4.9}, "the_broken_bond_in_PBE0-D3(BJ)": {"ligand": "NCMe", "distances_Å": {"Ge–N": 2.085}, "bond_order": 0.56, "relaxed_force_constant_N_per_m": 79, "ligand's_intrinsic_charge_e": 0.21, "ligand's_Bader_charge_e": 0.01, "electronic_energy_to_part_the_unrelaxed_fragments_kJ_per_mol": 84, "their_relaxation_afterwards_kJ_per_mol": {"the rest": 0, "the ligand": 0}}, "ceilings_on_the_rate": {"method": "A rough ceiling, as no path was searched: the equilibrium constant, times the rate at which the two products would rejoin if every collision of hard spheres 5 Å across did so, and at most kT/h. A barrier to rejoining, a change of spin or the need to line up makes the real rate lower, perhaps by powers of ten. It's the forward rate alone, in the high-pressure limit, so a small molecule at a reactor's pressure can be far slower, and a surface far faster. The rates aren't checked against measurements, and an error of 10 kJ/mol changes one 8-fold at 300 °C. The methods share their entropies, whose error can be tenfold too, and isn't in the spread.", "200 °C": {"log10_of_the_rate_per_s": {"ωB97M-V": 9.5, "PBE0-D3(BJ)": 8.0, "r²SCAN-D4": 7.2, "ωB97M(2)": 9.1, "CCSD(T)": 9.6}, "spread_across_methods_in_powers_of_ten": 2.4, "in_ωB97M-V": {"set_by": "the products' parting", "ΔH_kJ_per_mol": 59, "log10_of_the_prefactor_of_exp(−ΔH/RT)_per_s": 16.1}}, "300 °C": {"log10_of_the_rate_per_s": {"ωB97M-V": 10.7, "PBE0-D3(BJ)": 9.4, "r²SCAN-D4": 8.8, "ωB97M(2)": 10.3, "CCSD(T)": 10.8}, "spread_across_methods_in_powers_of_ten": 2.0, "in_ωB97M-V": {"set_by": "the products' parting", "ΔH_kJ_per_mol": 58, "log10_of_the_prefactor_of_exp(−ΔH/RT)_per_s": 16.0}}, "400 °C": {"log10_of_the_rate_per_s": {"ωB97M-V": 11.5, "PBE0-D3(BJ)": 10.4, "r²SCAN-D4": 9.9, "ωB97M(2)": 11.2, "CCSD(T)": 11.6}, "spread_across_methods_in_powers_of_ten": 1.7, "in_ωB97M-V": {"set_by": "the products' parting", "ΔH_kJ_per_mol": 57, "log10_of_the_prefactor_of_exp(−ΔH/RT)_per_s": 15.9}}}, "species": [{"species": "GeH2(NCMe)", "name": "(acetonitrile)dihydridogermanium", "formula": "C2H5GeN", "spin": "singlet", "starts_relaxed": {"by the learned potential": 48, "by DFT, until clearly higher": 2}, "in_PBE0-D3(BJ)": {"bonds_to_the_centre": [{"ligand": "H", "count": 2, "distances_Å": {"Ge–H": 1.586}, "bond_order": 0.96, "relaxed_force_constant_N_per_m": 208, "ligand's_intrinsic_charge_e": -0.11}, {"ligand": "NCMe", "count": 1, "distances_Å": {"Ge–N": 2.085}, "bond_order": 0.56, "relaxed_force_constant_N_per_m": 79, "ligand's_intrinsic_charge_e": 0.21}], "angles_degrees": {"H–Ge–H": [93], "H–Ge–N": [87]}, "centre's_charge_e": {"intrinsic": 0.02, "Bader": 0.81}, "dipole_moment_D": 6.94, "highest_filled_level_eV": -5.52, "orbital_gap_eV": 4.79, "zero_point_energy_kJ_per_mol": 157.9, "entropy_at_298_K_J_per_mol_K": 343, "strongest_harmonic_infrared_bands_[cm⁻¹,km/mol]": [[688, 77], [891, 58], [1458, 25], [1885, 323], [1897, 382]], "atoms_Å": "Ge 0.000 0.000 0.000; H 0.373 0.793 1.322; H 1.209 0.628 -0.812; C -2.835 3.422 -1.384; C -1.877 2.444 -0.929; N -1.115 1.669 -0.567; H -3.442 3.002 -2.188; H -2.318 4.309 -1.752; H -3.487 3.707 -0.558"}}, {"species": "GeH2", "name": "germylene", "formula": "H2Ge", "spin": "singlet", "spins_tried": ["singlet", "triplet"], "starts_relaxed": {"by the learned potential": 18, "by DFT, until clearly higher": 6}, "in_PBE0-D3(BJ)": {"bonds_to_the_centre": [{"ligand": "H", "count": 2, "distances_Å": {"Ge–H": 1.589}, "bond_order": 0.99, "relaxed_force_constant_N_per_m": 214, "ligand's_intrinsic_charge_e": -0.1}], "angles_degrees": {"H–Ge–H": [91]}, "centre's_charge_e": {"intrinsic": 0.2, "Bader": 0.81}, "dipole_moment_D": 0.24, "highest_filled_level_eV": -6.96, "orbital_gap_eV": 3.93, "zero_point_energy_kJ_per_mol": 28.4, "entropy_at_298_K_J_per_mol_K": 220, "strongest_harmonic_infrared_bands_[cm⁻¹,km/mol]": [[932, 56], [1906, 318], [1917, 357]], "atoms_Å": "Ge 0.000 0.000 0.000; H 1.074 0.072 -1.170; H 0.936 -0.985 0.825"}}, {"species": "MeCN", "name": "acetonitrile", "formula": "C2H3N", "smiles": "CC#N", "spin": "singlet"}], "run_times": ["search over shapes, conformers and spins, with the learned potential OrbMol-v2, 3 runs (3 to 9 atoms): 12 to 57 s each on 4 vCPUs (AMD EPYC).", "PBE0-D3(BJ) relaxations and vibrations, in the DFT code, 3 runs (3 to 9 atoms): 22 to 70 s each on 4 vCPUs (AMD EPYC).", "single points in four functionals, with PBE0's charges and bond orders, in the DFT code, 3 runs (3 to 9 atoms): 13 to 43 s each on 4 vCPUs (AMD EPYC).", "CCSD(T) in a triple-zeta basis, and MP2 in a quadruple-zeta one, in the DFT code (9 atoms): 23 s on 8 vCPUs (AMD EPYC).", "CCSD(T) in a triple-zeta basis, and MP2 in a quadruple-zeta one, in the DFT code, 2 runs (3 to 6 atoms): 5 to 6 s each on 4 vCPUs (AMD EPYC).", "PBE0-D3(BJ) single points of the two unrelaxed fragments, in the DFT code (3 atoms): 5 s on 4 vCPUs (AMD EPYC)."]}